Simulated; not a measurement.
{"formula": "NbMoGe", "space_group": "Pnma", "property": "plasma frequency and Fermi velocity", "method": {"name": "r²SCAN", "program": "The DFT code and BoltzTraP2 26.3.1", "known_error": "In our tests on 28 metals, its plasma frequencies missed the measured ones by 13% in the median and were mostly too high, most of all in the magnets Fe and FeSn, at 1.7 and 2.6 times the measured."}, "notes": ["BoltzTraP2 interpolated the bands from 1260 irreducible k-points. The sums over the Fermi surface are at 300 K, without spin–orbit coupling. The plasma frequency is Drude's, unscreened. All electrons are taken to have one mean free path λ, which isn't calculated. Correlations that make electrons heavier are left out."], "values": {"plasma_frequency_eV": 3.65, "rms_fermi_velocity_1e5_m_per_s": 3.52, "resistivity_times_mean_free_path_1e-16_ohm_m2": 14.1, "lowest_plasma_frequency_eV": 3.09, "highest_plasma_frequency_eV": 4.34, "resistivity_times_mean_free_path_along_best_axis_1e-16_ohm_m2": 10.7, "resistivity_times_mean_free_path_along_worst_axis_1e-16_ohm_m2": 19.0}, "structure": {"cell": {"a": 6.885, "b": 3.424, "c": 8.224}, "sites": [["Nb", "4c", 0.0437, 0.25, 0.1608], ["Mo", "4c", 0.1339, 0.25, 0.5631], ["Ge", "4c", 0.2525, 0.25, 0.8579]], "relaxed_in": "r²SCAN", "starting_structure": "a calculated one from the Alexandria database"}, "ground_state": {"method": "r²SCAN", "program": "dft", "energy_above_hull_meV_per_atom": 59, "magnetic_order": "none"}, "notes_on_the_results": {"notes": ["The plasma frequency is 4.34 eV along a, 3.41 along c and 3.09 along b, with a root mean square of 3.65. On their own k-mesh, these sums have 0.67 states per eV and atom at the Fermi level.", "The resistivity times λ is 10.7 × 10⁻¹⁶ Ω m² along a, 15.2 along c and 19.0 along b, with a harmonic mean of 14.1."]}, "run_times": {"this_property": ["r²SCAN single point with band energies, 7 runs (12 atoms, 240 k-points): from 7 s (bands at 196 k-points) to 63 s (bands at 1,260 k-points) on 16 vCPUs, summing to 2.4 min.", "BoltzTraP2, band interpolation and Boltzmann transport, 4 runs (12 atoms, 9 bands): from 3 s (75 irreducible k-points) to 8 s (1,260 irreducible k-points) on 4 vCPUs (Intel Xeon), summing to 18 s.", "Together these used 40 vCPU-minutes."]}}